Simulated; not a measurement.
{"formula": "CaSiO3", "space_group": "P2_1/c", "property": "elastic stiffness", "method": {"name": "r²SCAN, from the stresses under strains of about 1% with the atoms relaxed, at 0 K", "program": "dft", "known_error": "In our tests of r²SCAN on semiconductors and insulators without moments, the bulk modulus was typically 6% from the measured one (167 crystals), and the shear modulus 4%, mostly too high (57)."}, "notes": ["The constants are the independent ones, in Voigt's notation, with x along a and y in the plane of a and b.", "The first three moduli are a polycrystal's, as Hill's means of Reuss's and Voigt's bounds, and they give the sound speeds and the Debye temperature. The hydrostatic bulk modulus is a single crystal's, in the limit of zero pressure. The minimum conductivity is Cahill's estimate of what vibrations alone would carry in the same solid fully disordered, at high temperature, and isn't the crystal's.", "An elastically stable crystal can still have unstable vibrations.", "The remaining notes are on the crystal's structure and ground state.", "The gap in r²SCAN is typically 20 to 30% too narrow, by our tests."], "values": {"bulk_modulus_GPa": 103, "shear_modulus_GPa": 50.8, "young_modulus_GPa": 131, "poisson_ratio": 0.29, "elastically_stable": true, "elastic_constants_GPa": {"C11": 191, "C12": 56.3, "C13": 56.0, "C22": 208, "C23": 71.6, "C33": 167, "C44": 66.8, "C55": 29.9, "C66": 45.1, "C15": 4.6, "C25": -2.7, "C35": 11.2, "C46": 2.1}, "density_g_per_cm3": 2.91, "hydrostatic_bulk_modulus_GPa": 102, "bulk_modulus_bounds_GPa": [102, 104], "shear_modulus_bounds_GPa": [47.8, 53.8], "universal_anisotropy_index": 0.64, "bulk_over_shear_modulus": 2.02, "young_moduli_along_x_y_z_GPa": [166, 169, 131], "linear_compressibilities_along_x_y_z_per_TPa": [3.39, 2.54, 3.87], "longitudinal_sound_speed_km_per_s": 7.66, "transverse_sound_speed_km_per_s": 4.18, "mean_sound_speed_km_per_s": 4.66, "debye_temperature_K": 586, "minimum_lattice_thermal_conductivity_W_per_m_K": 1.6}, "measured": ["Measured on CaSiO3 (wollastonite, P-1): Debye temperature 594 K (from elastic constants).", "Measured on CaSiO3 (perovskite, Pm-3m): bulk modulus 232 GPa (298 K, isothermal).", "Measured on CaSiO3 (perovskite, Pm-3m): bulk modulus 246 GPa (298 K, extrapolated to zero pressure (unquenchable phase), K0' fixed at 4, XRD compression).", "Measured on CaSiO3 (cubic perovskite, Pm-3m): bulk modulus 232 GPa (extrapolated to zero pressure, with K' = 4.8, multiple-anvil P-V-T).", "Measured: density 2.905 g/cm³.", "Measured: density 2.92 g/cm³ (wollastonite-2M, calculated from X-ray cell).", "Measured: density 2.915 g/cm³ (parawollastonite, 298 K).", "Measured on CaSiO3 (wollastonite, P-1): longitudinal speed of sound 7.48 km/s.", "Measured on CaSiO3 (wollastonite, P-1): transverse speed of sound 4.26 km/s."], "structure": {"cell": {"a": 7.075, "b": 7.32, "c": 15.417, "beta": 95.51}, "sites": [["Ca", "4e", 0.0289, 0.1246, 0.2527], ["Ca", "4e", 0.2601, 0.6266, 0.5998], ["Ca", "4e", 0.2632, 0.1218, 0.602], ["Si", "4e", 0.2306, 0.1584, 0.9075], ["Si", "4e", 0.2306, 0.5924, 0.9076], ["Si", "4e", 0.4434, 0.6238, 0.3015], ["O", "4e", 0.0346, 0.6392, 0.8494], ["O", "4e", 0.0358, 0.1124, 0.8479], ["O", "4e", 0.2337, 0.1223, 0.0092], ["O", "4e", 0.2369, 0.6278, 0.0099], ["O", "4e", 0.2725, 0.1242, 0.39], ["O", "4e", 0.2997, 0.6238, 0.2144], ["O", "4e", 0.3299, 0.1253, 0.201], ["O", "4e", 0.4063, 0.6967, 0.8644], ["O", "4e", 0.4076, 0.0556, 0.8642]], "relaxed_in": "r²SCAN", "starting_structure": "a measured one from the Crystallography Open Database"}, "ground_state": {"method": "r²SCAN", "program": "dft", "energy_above_hull_meV_per_atom": 0, "magnetic_order": "none"}, "run_times": {"this_property": ["r²SCAN relaxation in a fixed cell for the elastic constants, 9 runs (60 atoms, 24 k-points): from 38 s (3 steps) to 63 s (6 steps) on 16 vCPUs (AMD EPYC), summing to 8.2 min."]}}